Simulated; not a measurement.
{"formula": "Ag2PdCl2F2", "space_group": "Cmce", "property": "electric field gradients and quadrupole couplings", "method": {"name": "r²SCAN", "program": "dft", "known_error": "In our tests on 74 crystals, 83 quadrupole couplings of various elements lay typically 10% from the measured ones, and within 25% four times in five, though small ones can be far off."}, "notes": ["The gradients are for atoms at rest. Vzz is the tensor's principal value of largest size. A coupling is the size of eQVzz/h, for the isotope's tabulated quadrupole moment Q (Stone, IAEA, INDC(NDS)-0833, 2021).", "The remaining notes are on the crystal's structure and ground state.", "r²SCAN puts Cu's and Ag's filled d levels too high, so such a compound's gap is typically 1 to 2 eV too narrow, and can close."], "caution": "Some of these results are doubtful; see the notes after them.", "values": {"sites": {"Ag": {"Vzz_1e21_V_per_m2": -4.22, "asymmetry": 0.7}, "Pd": {"Vzz_1e21_V_per_m2": null}, "Cl": {"Vzz_1e21_V_per_m2": 10.6, "asymmetry": 0.94, "Vzz_axis": "along a (towards a neighbouring Pd)", "isotope": "35Cl", "quadrupole_coupling_size_MHz": 20.9, "highest_NQR_line_MHz": 11.9}, "F": {"Vzz_1e21_V_per_m2": 15.0, "asymmetry": 0.46}}}, "structure": {"cell": {"a": 8.438, "b": 7.749, "c": 8.235}, "sites": [["Ag", "8e", 0.25, 0.2155, 0.25], ["Pd", "4a", 0, 0, 0], ["Cl", "8d", 0.274, 0, 0], ["F", "8f", 0, 0.1658, 0.8192]], "relaxed_in": "r²SCAN", "starting_structure": "a calculated one, made by putting other elements into a structure from the Materials Project or the Crystallography Open Database and relaxing it with the learned potential PET-OMat"}, "ground_state": {"method": "r²SCAN", "program": "dft", "energy_above_hull_meV_per_atom": 7, "magnetic_order": "none"}, "notes_on_the_results": {"notes": ["In 10²¹ V/m², Vzz comes out as −19.6 (asymmetry 0.39) at Pd. That isn't given as a value, since it's what is left of large parts that cancel, on which our codes have disagreed.", "By Löwdin's projections, Cl's p orbital along the axis of Vzz holds 1.68 electrons, and the two across it 1.88 each on average. These counts move charge from anions to cations, so they compare only between sites with like neighbours, and to about 0.03 electron. In our tests such counts followed large changes of a gradient, but not always those of about 10%.", "Where the asymmetry is near 1, Vzz's sign and axis say little."]}, "run_times": {"this_property": ["r²SCAN single point with electric field gradients (14 atoms, 150 k-points): 50 s on 4 vCPUs (Intel Xeon).", "r²SCAN single point (14 atoms, 150 k-points): 21 s on 4 vCPUs (AMD EPYC).", "Together these used 4.7 vCPU-minutes."]}}